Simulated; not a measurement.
{"material": "amorphous SiO₂/largely crystalline HfO₂ with an oxide layer of Ti, at 10.9×10¹⁴ cations/cm²", "family": "thinner and thicker dipole layers between amorphous silica and largely crystalline hafnia", "design": {"dopant": "Ti", "codopant": null, "share": 50, "cations": 12}, "added_cations_1e14_per_cm2": {"Ti": 10.88}, "method": "Learned potentials made this structure. NEP89 quenched the two films, and PET-MAD relaxed them, and then, with every mass set to 25 u, melted the middle of the stack at 5000 K, held it at 3200 K for 4.5 ps, cooled it to 1400 K in 9 ps and then to 100 K, and relaxed it. r²SCAN at 500 eV (PAW, Γ point, dipole correction) then relaxed it for up to 12 steps, towards 0.12 eV/Å. Atoms tagged 0 stayed where the potentials put them, and those tagged 2 moved as one body. The undoped stacks' and crystalline oxides' values were calculated beforehand in the DFT code, with the same PAW files. A threshold shift is the vacuum step of a blank, which is the same stack with a layer of HfO₂, less this stack's. The blank's layer has as many cations as this one. What HSE06 adds to the blank is taken from a blank with eight. No cell was tested for whether bonds still join the silica to the hafnia.", "check_against_measurements": "At this dose the method failed its check. With La, Al and Y, mean shifts from the blank were 0.37 V off, where predicting no shift gives 0.29, though the three came out in the measured order. From the stack with no layer, which wasn't the check's zero, they were 0.20 V off. The measured values were interpolated or scaled from other doses, and the other elements and quantities are unchecked at this one. Measured with Ti alone, in other stacks: about +0.25 V for 1 nm of its oxide (Maeng et al., Applied Physics Letters 96, 082905, 2010).", "limits": "There is no silicon channel, gate metal or fixed charge, and the layer was put at the interface by hand. The potentials have no explicit long-range electrostatics. PET-MAD's energies favour large dipoles more than r²SCAN's do, so it probably exaggerates differences between layers. The slab's free faces can set its gap. The melt's height is fixed by an assumed volume for each oxide, which the added thickness mostly repeats.", "note": "This is one small glass. Its step scatters from glass to glass by 0.6 to 1.2 V, depending on the layer, so only the mean of many is a prediction. A state's shares are as the DFT code divides it among the atoms, and another division would give other shares.", "zero_of_the_shifts": "The blank only adds HfO₂ to HfO₂, which should shift nothing, yet its vacuum step lies 0.41 ± 0.05 V from that of the stack with no layer, for an unknown cause. So the zero of these shifts is unsure by about that much, and those from the blank were mostly more negative than the measured ones. This layer's mean shift is negative from the blank and positive from the stack with no layer, so the calculation doesn't show which way it moves a threshold.", "threshold_shift_of_all_cells_V": {"mean": -0.198, "standard_error": 0.073, "cells": 126, "mean_from_the_stack_with_no_layer": 0.211}, "r2SCAN": {"vacuum_step_hafnia_less_silica_eV": -1.849, "slab_gap_eV": 2.419, "highest_filled_state_shares": {"O": 0.94, "Si": 0.03, "Hf": 0.0, "Ti": 0.03}, "lowest_empty_state_shares": {"O": 0.23, "Si": 0.0, "Hf": 0.01, "Ti": 0.76}, "threshold_shift_V": 0.613, "largest_force_left_eV_per_angstrom": 1.006, "dopants": {"Ti": {"effective_coordination_number": 4.51, "oxygen_bond_angstrom": 1.89, "share_of_its_oxygens_on_Si": 0.21, "share_of_its_oxygens_on_Hf": 0.51}}, "Si_O_Si_bridges": 44, "oxygens_on_one_Si": 8, "O_O_bonds": 0}, "structure_from_the_learned_potentials": {"cell_angstrom": [10.5, 10.5, 30.0], "elements": "O Si O O Si Si O O O O O Si O Si O Si O O Si O O O O Si Si O Si O Si O Si O O O Si Si O O Si O O O Si O Si O Si Si Si O O O Si Si O O O Si O O O O O O O Si O O O O O O O O O Hf Hf O O O O O O O O Hf O O O O O O O Hf O O O O O O Hf Hf O O O O Hf O Hf Hf O O O Hf Hf O O O O Hf O O O Hf O Hf O O O Hf Hf Hf O Hf O Hf O Hf Hf Hf Hf O O Hf O Ti O O O O Ti O Ti Ti O Ti O O Ti O O O Ti O O O O Ti O O O O O Ti O Ti Ti O Ti O", "tags": "100000110010011000101101101111001010101110010001001100001110001000001010212211122222122112221212211112211111122111121221112122222222221111221111111111111111111111111111111111111111", "positions_angstrom": [[8.557, 9.572, 9.659], [5.124, 1.172, 6.226], [5.323, 3.706, 8.564], [8.865, 1.651, 5.929], [7.66, 2.62, 6.448], [10.136, 1.412, 6.899], [7.57, 0.071, 11.803], [3.506, 0.851, 10.179], [8.237, 4.099, 6.196], [4.528, 6.225, 8.57], [7.955, 0.271, 17.6], [8.641, 9.618, 8.056], [7.549, 8.554, 5.205], [2.858, 0.955, 12.981], [2.697, 2.289, 12.035], [0.167, 6.698, 8.59], [8.772, 8.165, 7.354], [3.753, 8.69, 9.031], [2.878, 10.021, 9.413], [9.89, 0.076, 7.778], [9.966, 4.036, 10.216], [6.82, 1.979, 13.071], [0.75, 8.021, 7.794], [9.571, 7.144, 11.549], [0.922, 9.473, 11.677], [2.434, 0.303, 8.09], [6.34, 7.526, 11.61], [8.006, 7.546, 11.661], [2.736, 2.337, 10.406], [3.223, 3.776, 9.771], [5.025, 7.752, 8.615], [9.002, 6.321, 5.386], [6.135, 2.194, 10.421], [10.246, 2.674, 7.928], [8.811, 0.194, 10.827], [6.013, 2.256, 8.761], [0.206, 8.113, 12.224], [3.163, 4.462, 7.167], [10.244, 2.593, 9.548], [10.243, 3.213, 12.689], [5.82, 8.86, 12.439], [3.552, 1.296, 5.846], [1.809, 5.321, 6.865], [4.415, 0.638, 13.2], [9.44, 5.14, 6.414], [1.423, 5.681, 8.418], [2.34, 0.419, 6.48], [9.372, 4.206, 11.718], [8.935, 7.883, 5.746], [7.305, 10.165, 7.332], [1.613, 9.381, 10.21], [10.19, 0.016, 11.659], [4.047, 4.688, 8.559], [1.264, 8.144, 6.245], [5.156, 1.198, 7.864], [0.493, 4.634, 6.144], [5.994, 7.741, 9.97], [6.43, 3.043, 11.842], [9.064, 1.627, 10.106], [9.471, 5.82, 7.892], [0.996, 1.225, 6.075], [10.416, 8.448, 5.341], [9.705, 5.688, 12.246], [2.024, 6.709, 5.998], [6.22, 2.295, 5.736], [6.49, 9.203, 6.283], [7.465, 2.416, 8.052], [5.609, 8.139, 7.139], [10.113, 7.073, 10.023], [2.268, 9.375, 5.958], [1.208, 2.068, 9.948], [5.518, 10.246, 5.549], [4.454, 5.065, 24.745], [3.039, 3.579, 18.972], [6.939, 10.313, 22.978], [8.414, 3.314, 24.365], [1.785, 5.085, 19.285], [2.7, 10.35, 18.96], [8.531, 2.666, 16.644], [1.689, 3.31, 22.979], [4.456, 8.562, 24.742], [6.936, 3.315, 22.982], [9.661, 3.322, 22.777], [4.457, 1.564, 24.742], [5.191, 3.83, 12.496], [5.824, 5.065, 23.272], [4.414, 10.316, 22.785], [6.472, 4.887, 17.405], [5.475, 3.386, 19.133], [1.689, 6.81, 22.981], [2.014, 1.558, 24.792], [9.709, 1.566, 24.731], [0.353, 8.489, 21.043], [0.575, 5.061, 23.264], [8.357, 8.298, 20.848], [7.268, 8.565, 24.793], [2.013, 5.058, 24.794], [9.529, 4.857, 17.196], [3.06, 1.61, 20.964], [10.306, 1.546, 21.073], [4.242, 3.337, 17.184], [0.578, 8.56, 23.262], [4.41, 6.816, 22.787], [3.061, 5.134, 20.9], [10.241, 9.859, 19.01], [0.435, 5.082, 20.962], [6.672, 1.583, 19.15], [4.754, 3.944, 15.32], [4.061, 10.464, 20.619], [0.579, 1.56, 23.261], [7.269, 1.563, 24.792], [5.619, 1.586, 21.0], [2.689, 6.899, 19.084], [9.455, 10.168, 20.791], [6.836, 5.059, 19.554], [2.014, 8.562, 24.793], [1.281, 9.224, 17.217], [6.938, 6.813, 22.983], [1.691, 10.311, 22.976], [4.105, 3.277, 20.696], [0.304, 3.462, 18.875], [5.536, 6.774, 19.146], [9.707, 5.066, 24.738], [9.684, 3.432, 20.629], [9.709, 8.562, 24.733], [8.415, 6.812, 24.366], [4.409, 3.319, 22.787], [9.661, 6.815, 22.777], [7.267, 5.063, 24.795], [3.159, 3.31, 24.371], [8.415, 10.312, 24.363], [5.826, 1.563, 23.271], [9.664, 10.314, 22.777], [3.161, 10.31, 24.368], [8.006, 3.084, 19.557], [6.803, 8.579, 19.486], [2.584, 4.941, 16.993], [4.122, 6.9, 20.656], [3.161, 6.81, 24.371], [5.827, 8.564, 23.27], [1.547, 8.609, 19.262], [5.616, 5.076, 21.144], [5.44, 10.278, 18.959], [5.816, 10.328, 16.721], [1.89, 1.41, 14.235], [6.267, 6.743, 16.734], [2.956, 5.441, 14.071], [3.042, 8.671, 20.801], [6.669, 0.229, 14.884], [7.598, 3.824, 14.655], [1.779, 5.238, 15.454], [6.429, 8.494, 17.334], [7.659, 1.975, 14.772], [10.295, 2.983, 17.141], [2.952, 1.953, 16.862], [9.679, 10.175, 17.309], [0.608, 3.621, 15.451], [8.445, 5.218, 20.834], [9.404, 6.81, 20.487], [5.654, 6.337, 12.457], [0.296, 1.205, 16.907], [7.781, 3.928, 11.657], [7.932, 4.495, 16.3], [0.578, 6.55, 15.869], [9.306, 1.356, 14.446], [5.58, 8.551, 21.086], [9.264, 8.544, 16.665], [0.332, 2.313, 14.115], [0.113, 6.855, 18.858], [3.934, 9.972, 16.403], [7.668, 0.062, 20.132], [2.112, 10.051, 12.597], [7.992, 6.401, 16.044], [4.787, 5.121, 13.847], [8.04, 6.8, 18.946], [2.436, 0.182, 17.148], [9.723, 6.833, 17.046], [5.787, 1.806, 17.212], [6.142, 0.015, 13.009], [5.346, 6.523, 15.318]]}, "structure_after_r2SCAN": {"cell_angstrom": [10.5, 10.5, 30.0], "elements": "O Si O O Si Si O O O O O Si O Si O Si O O Si O O O O Si Si O Si O Si O Si O O O Si Si O O Si O O O Si O Si O Si Si Si O O O Si Si O O O Si O O O O O O O Si O O O O O O O O O Hf Hf O O O O O O O O Hf O O O O O O O Hf O O O O O O Hf Hf O O O O Hf O Hf Hf O O O Hf Hf O O O O Hf O O O Hf O Hf O O O Hf Hf Hf O Hf O Hf O Hf Hf Hf Hf O O Hf O Ti O O O O Ti O Ti Ti O Ti O O Ti O O O Ti O O O O Ti O O O O O Ti O Ti Ti O Ti O", "tags": "100000110010011000101101101111001010101110010001001100001110001000001010212211122222122112221212211112211111122111121221112122222222221111221111111111111111111111111111111111111111", "positions_angstrom": [[8.554, 9.644, 9.67], [5.124, 1.172, 6.226], [5.323, 3.706, 8.564], [8.865, 1.651, 5.929], [7.66, 2.62, 6.448], [10.136, 1.412, 6.899], [7.785, 0.314, 11.89], [3.527, 0.869, 10.189], [8.237, 4.099, 6.196], [4.528, 6.225, 8.57], [8.027, 0.991, 17.003], [8.641, 9.618, 8.056], [7.549, 8.554, 5.205], [2.867, 0.999, 12.96], [2.634, 2.326, 12.028], [0.167, 6.698, 8.59], [8.772, 8.165, 7.354], [3.753, 8.69, 9.031], [2.906, 10.036, 9.407], [9.89, 0.076, 7.778], [10.083, 4.099, 10.204], [6.651, 2.27, 12.996], [0.75, 8.021, 7.794], [9.632, 7.172, 11.553], [1.002, 9.463, 11.676], [2.434, 0.303, 8.09], [6.479, 7.81, 11.425], [8.113, 7.709, 11.627], [2.751, 2.355, 10.4], [3.217, 3.796, 9.761], [5.025, 7.752, 8.615], [9.002, 6.321, 5.386], [6.133, 2.146, 10.4], [10.246, 2.674, 7.928], [8.926, 0.27, 10.804], [6.013, 2.256, 8.761], [0.295, 8.102, 12.228], [3.163, 4.462, 7.167], [10.307, 2.645, 9.533], [10.075, 3.1, 12.613], [5.874, 9.137, 12.13], [3.552, 1.296, 5.846], [1.809, 5.321, 6.865], [4.424, 0.806, 13.217], [9.44, 5.14, 6.414], [1.423, 5.681, 8.418], [2.34, 0.419, 6.48], [9.354, 4.226, 11.652], [8.935, 7.883, 5.746], [7.305, 10.165, 7.332], [1.667, 9.365, 10.209], [10.301, 0.025, 11.615], [4.047, 4.688, 8.559], [1.264, 8.144, 6.245], [5.156, 1.198, 7.864], [0.493, 4.634, 6.144], [6.13, 7.842, 9.812], [6.403, 3.207, 11.671], [9.132, 1.697, 10.091], [9.471, 5.82, 7.892], [0.996, 1.225, 6.075], [10.416, 8.448, 5.341], [9.693, 5.701, 12.255], [2.024, 6.709, 5.998], [6.22, 2.295, 5.736], [6.49, 9.203, 6.283], [7.465, 2.416, 8.052], [5.609, 8.139, 7.139], [10.138, 7.082, 10.027], [2.268, 9.375, 5.958], [1.253, 2.063, 9.889], [5.518, 10.246, 5.549], [4.572, 5.801, 23.954], [3.147, 4.274, 18.221], [7.056, 11.05, 22.186], [8.531, 4.05, 23.573], [1.908, 5.816, 18.545], [2.647, 11.022, 18.176], [8.554, 3.366, 16.368], [1.806, 4.047, 22.187], [4.574, 9.299, 23.95], [7.053, 4.051, 22.19], [9.778, 4.059, 21.986], [4.574, 2.3, 23.95], [5.107, 4.118, 11.957], [5.941, 5.801, 22.48], [4.531, 11.052, 21.993], [6.53, 5.501, 16.687], [5.583, 3.941, 18.301], [1.806, 7.547, 22.189], [2.132, 2.295, 24.0], [9.826, 2.302, 23.939], [0.454, 9.257, 20.272], [0.692, 5.798, 22.472], [8.472, 9.03, 20.048], [7.386, 9.301, 24.001], [2.131, 5.795, 24.002], [9.532, 5.582, 16.538], [3.104, 2.348, 20.193], [10.405, 2.287, 20.291], [4.374, 4.021, 16.554], [0.696, 9.296, 22.47], [4.527, 7.552, 21.995], [3.197, 5.857, 20.113], [10.254, 10.611, 18.196], [0.544, 5.862, 20.238], [6.902, 2.263, 18.31], [4.914, 4.505, 14.638], [4.087, 11.214, 19.836], [0.696, 2.296, 22.469], [7.386, 2.299, 24.0], [5.693, 2.306, 20.255], [2.754, 7.63, 18.289], [9.563, 10.92, 19.981], [6.961, 5.756, 18.782], [2.132, 9.298, 24.001], [1.138, 9.865, 16.43], [7.055, 7.55, 22.191], [1.808, 11.048, 22.184], [4.246, 3.949, 19.925], [0.442, 4.24, 18.246], [5.581, 7.376, 18.314], [9.824, 5.802, 23.946], [9.78, 4.189, 19.93], [9.826, 9.299, 23.941], [8.532, 7.548, 23.574], [4.526, 4.056, 21.995], [9.779, 7.551, 21.985], [7.384, 5.8, 24.004], [3.277, 4.046, 23.579], [8.532, 11.049, 23.571], [5.943, 2.3, 22.479], [9.782, 11.051, 21.985], [3.278, 11.046, 23.577], [8.074, 3.798, 18.965], [6.933, 9.361, 18.681], [2.58, 5.5, 16.248], [4.213, 7.637, 19.842], [3.278, 7.546, 23.579], [5.944, 9.301, 22.478], [1.564, 9.326, 18.485], [5.749, 5.736, 20.346], [5.428, 11.166, 18.176], [5.304, 10.994, 16.078], [1.886, 1.403, 14.251], [6.213, 7.442, 16.149], [2.819, 5.841, 13.37], [3.134, 9.384, 20.022], [6.719, 0.408, 14.583], [7.834, 4.089, 14.155], [1.667, 5.808, 14.764], [6.26, 9.277, 16.662], [7.54, 2.318, 14.786], [10.315, 3.755, 16.608], [3.642, 2.237, 16.292], [9.638, 10.888, 16.407], [0.571, 4.16, 14.861], [8.556, 5.984, 20.05], [9.523, 7.551, 19.753], [5.764, 6.605, 12.21], [0.494, 2.018, 16.308], [7.769, 4.04, 11.403], [7.975, 5.19, 15.561], [0.536, 7.193, 15.197], [9.294, 1.419, 14.632], [5.691, 9.252, 20.242], [9.148, 9.241, 15.934], [0.282, 2.398, 14.12], [0.15, 7.573, 18.123], [3.604, 10.167, 15.663], [7.708, 0.764, 19.428], [2.185, 10.063, 12.591], [7.954, 7.059, 15.299], [4.653, 5.477, 13.182], [8.08, 7.541, 18.126], [2.299, 0.764, 16.289], [9.663, 7.544, 16.342], [6.157, 2.483, 16.163], [6.196, 0.289, 12.806], [5.128, 7.145, 14.932]]}, "run_times": ["melt and quench of 2 cells with the learned potential PET-MAD, 64 runs (180 atoms): 2,387 to 5,662 s each on 4 vCPUs (AMD EPYC, Intel Xeon).", "r²SCAN relaxation, 128 runs (180 atoms): 97 to 650 s each on 16 vCPUs (AMD EPYC, Intel Xeon).", "HSE06 single point, 4 runs (180 atoms): 464 to 600 s each on 16 vCPUs (AMD EPYC)."]}